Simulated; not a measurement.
{"formula": "HgInVCl6", "space_group": "C2", "property": "effective masses", "method": {"name": "r²SCAN+U+rVV10 without spin–orbit coupling or phonons, as the bare bands' conductivity masses, averaged over each edge's carriers at 300 K", "program": "The DFT code and BoltzTraP2 26.3.1"}, "notes": ["A carrier's mass is the harmonic mean over directions.", "The distance to the next band is the least at one k-point, among the states within 0.1 eV of the edge.", "The masses are averaged over magnetic domains.", "The moments are held in their order, which a real crystal may have lost at 300 K. Another order, even of nearly the same energy, can halve or double a heavy mass.", "Values are capped at 50 mₑ. A heavier mass is only rough, and the interpolation's noise can make it far too light.", "These masses can depend strongly on the U, and with the same U two codes differed by a quarter in one of our tests. Real carriers in such a crystal may hop as small polarons, which are left out.", "The remaining notes are on the crystal's structure and ground state.", "In our tests on five chlorides and bromides, the gap in r²SCAN with a U was up to 1.5 eV too narrow.", "r²SCAN+U+rVV10 can choose the wrong magnetic order, or give one to a crystal that really has none.", "With a U, an order of the d orbitals can distort a crystal far more than it really does."], "caution": "Some of these results are doubtful; see the notes after them.", "structure": {"cell": {"a": 6.295, "b": 10.856, "c": 8.347, "beta": 90.68}, "sites": [["Hg", "2a", 0, 0, 0], ["In", "2b", 0, 0.3317, 0.5], ["V", "2b", 0, 0.6671, 0.5], ["Cl", "4c", 0.1368, 0.5065, 0.6708], ["Cl", "4c", 0.1685, 0.8145, 0.6692], ["Cl", "4c", 0.1906, 0.1729, 0.6672]], "relaxed_in": "r²SCAN+U+rVV10 (U = 1 eV on V)", "starting_structure": "a calculated one from the Alexandria database"}, "values": {"electron_mass_mₑ": 15, "electron_masses_by_direction_mₑ": {"along b": 7.5, "at 6° from the normal to the bc plane": 19, "at 6° from c": "over 50"}, "electron_density_of_states_mass_mₑ": 9.6, "effective_density_of_conduction_states_at_300_K_per_cm3": 7.5e+20, "distance_to_the_next_conduction_band_of_its_spin_eV": 1.21, "hole_mass_mₑ": 2.9, "hole_masses_by_direction_mₑ": {"at 5° from the normal to the ab plane": 1.4, "at 5° from a": 5.5, "along b": 8.0}, "hole_density_of_states_mass_mₑ": 4.1, "effective_density_of_valence_states_at_300_K_per_cm3": 2e+20, "distance_to_the_next_valence_band_of_its_spin_eV": 0.01}, "ground_state": {"method": "r²SCAN+U+rVV10", "program": "dft", "energy_above_hull_meV_per_atom": 116, "magnetic_order": "antiferromagnetic", "kind_of_order_is_decided_in_this_method": false}, "notes_on_the_results": {"notes": ["Electrons: 7.47 mₑ along b, 18.7 at 6° from the normal to the bc plane and 60 at 6° from c, with a harmonic mean of 14.7. Their density-of-states mass, with all bands and valleys, is 9.64 mₑ. At the edge's own wavevector, the next band of its spin lies 1.23 eV higher. Among the states within 0.1 eV of the edge, that vertical distance falls to about 1.21 eV.", "The gap of these bands, 0.62 eV, is well under HSE06's, 1.34, but HSE06 can overstate the gaps of such compounds, so either may be the nearer.", "The magnetic cell is twice as large as the crystal's primitive cell. That folds the bands, so the next band can be the same one, brought from another wavevector.", "The remaining notes are on the crystal's structure and ground state.", "The crystal's relaxation began in space group P312 with 9 atoms in the primitive cell, and didn't keep that symmetry.", "The magnetic order is undecided, since the lowest states are too close to rank with confidence.", "The gap depends on the order: in r²SCAN+U+rVV10 and on the same k-points, another state, with a net moment of 2.0 μB per formula unit, has a gap that is 0.11 eV narrower."], "on_the_method": {"known_error": "We have no test on magnets or on bands as narrow as its electrons', whose masses depend strongly on the functional and the U, and whose real carriers often hop as small polarons."}}, "run_times": {"this_property": ["r²SCAN+U+rVV10 single point with band energies, 5 runs (18 atoms, 90 k-points, spin-polarised): from 85 s (bands at 46 k-points) to 4.5 min (bands at 320 k-points) on 16 vCPUs (Intel Xeon), summing to 17 min.", "BoltzTraP2, band interpolation and Boltzmann transport (18 atoms, 6 bands, 563 irreducible k-points): 4 s on 4 vCPUs (Intel Xeon).", "Together these used 4.6 vCPU-hours."]}}